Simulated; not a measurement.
{"material": "amorphous SiO₂/largely crystalline HfO₂ with an oxide layer of 75% Sn and 25% Ca", "family": "dipole layers between amorphous silica and largely crystalline hafnia", "design": {"dopant": "Ca", "codopant": "Sn", "share": 75}, "added_cations_1e14_per_cm2": {"Ca": 1.81, "Sn": 5.44}, "method": "Learned potentials made this structure. NEP89 quenched the two films, and PET-MAD relaxed them, and then, with every mass set to 25 u, melted the middle of the stack at 5000 K, held it at 3200 K for 4.5 ps, cooled it to 1400 K in 9 ps and then to 100 K, and relaxed it. r²SCAN at 500 eV (PAW, Γ point, dipole correction) then relaxed it for up to 12 steps, towards 0.12 eV/Å. Atoms tagged 0 stayed where the potentials put them, and those tagged 2 moved as one body. The undoped stacks' and crystalline oxides' values were calculated beforehand in the DFT code, with the same PAW files. A threshold shift is the vacuum step of a blank, which is the same stack with a layer of HfO₂, less this stack's.", "check_against_measurements": "This method missed its check: for six elements, differences between mean shifts were 0.32 V off, where 0.25 was allowed and predicting no change gives 0.44. That supports a large change's direction, and not its size. The other quantities are unchecked. No measured shift was compared for Ca. No measured shift was compared for Sn.", "limits": "There is no silicon channel, gate metal or fixed charge, and the layer was put at the interface by hand. The potentials have no explicit long-range electrostatics. PET-MAD's energies favour large dipoles more than r²SCAN's do, so it probably exaggerates differences between layers. The slab's free faces can set its gap. The melt's height is fixed by an assumed volume for each oxide, which the added thickness mostly repeats.", "note": "This is one small glass. Its step scatters from glass to glass by 0.6 to 1.2 V, depending on the layer, so only the mean of many is a prediction. A state's shares are as the DFT code divides it among the atoms, and another division would give other shares.", "zero_of_the_shifts": "The blank only adds HfO₂ to HfO₂, which should shift nothing, yet its vacuum step lies 0.26 ± 0.05 V from that of the stack with no layer, for an unknown cause. So the zero of these shifts is unsure by about that much, and those from the blank were mostly more negative than the measured ones. This layer's mean shift is negative from the blank and positive from the stack with no layer, so the calculation doesn't show which way it moves a threshold.", "threshold_shift_of_all_cells_V": {"mean": -0.205, "standard_error": 0.081, "cells": 120, "mean_from_the_stack_with_no_layer": 0.043}, "r2SCAN": {"vacuum_step_hafnia_less_silica_eV": -1.167, "slab_gap_eV": 3.17, "highest_filled_state_shares": {"O": 0.94, "Si": 0.04, "Hf": 0.0, "Sn": 0.0, "Ca": 0.01}, "lowest_empty_state_shares": {"O": 0.59, "Si": 0.04, "Hf": 0.05, "Sn": 0.32, "Ca": 0.01}, "threshold_shift_V": 0.393, "largest_force_left_eV_per_angstrom": 0.34, "dopants": {"Ca": {"effective_coordination_number": 4.29, "oxygen_bond_angstrom": 2.358, "share_of_its_oxygens_on_Si": 0.4, "share_of_its_oxygens_on_Hf": 0.5}, "Sn": {"effective_coordination_number": 4.97, "oxygen_bond_angstrom": 2.027, "share_of_its_oxygens_on_Si": 0.55, "share_of_its_oxygens_on_Hf": 0.36}}, "Si_O_Si_bridges": 40, "oxygens_on_one_Si": 16, "O_O_bonds": 0}, "structure_from_the_learned_potentials": {"cell_angstrom": [10.5, 10.5, 29.0], "elements": "O O O O O O Si O O O O Si O Si O O O O O O Si Si O O O Si O O Si Si O O Si O O O Si Si O O O Si O Si O Si O O O O O Si Si Si O O Si Si O Si O Si O Si O O O Si O O O Si O O O Hf O O O Hf Hf Hf O O O Hf Hf O O O O O O O O O O O Hf O O Hf O Hf O Hf O O Hf Hf O O Hf O O Hf Hf Hf O O O O O Hf Hf Hf O O O O O O Hf O O O Hf Hf O O Hf Hf O O O Sn Sn O O O O Sn O Ca Sn Ca O O Sn O O O O O O Sn", "tags": "1000110101101101010001000110101111010011010010111001100011011011001000101211222212112122121222211111122121122121211221122221211112122112111222121111111111111111111111", "positions_angstrom": [[0.701, 5.474, 13.328], [0.661, 9.747, 8.202], [6.392, 0.08, 5.938], [7.056, 6.276, 7.827], [8.31, 10.266, 10.245], [6.552, 4.335, 9.572], [3.548, 4.322, 8.449], [1.384, 3.391, 12.041], [1.014, 5.761, 5.58], [1.183, 9.885, 10.784], [6.102, 6.059, 11.418], [2.032, 4.522, 5.878], [2.29, 8.136, 9.688], [6.749, 9.915, 9.894], [0.21, 8.219, 6.084], [8.566, 2.166, 9.514], [8.786, 9.761, 6.927], [4.031, 5.173, 9.777], [6.623, 9.384, 8.352], [3.448, 2.837, 9.097], [7.683, 5.137, 8.758], [6.029, 7.636, 11.921], [4.848, 4.446, 7.48], [6.923, 8.059, 6.002], [3.56, 4.6, 5.227], [10.211, 6.299, 9.592], [5.244, 3.589, 11.682], [0.083, 6.417, 7.991], [1.846, 9.694, 9.297], [8.781, 2.547, 7.952], [7.194, 8.077, 12.971], [3.718, 5.485, 14.128], [1.22, 8.263, 10.984], [8.808, 6.54, 14.346], [0.452, 0.403, 5.824], [0.134, 1.535, 10.772], [10.4, 6.648, 6.381], [6.131, 1.59, 6.505], [0.631, 5.297, 10.495], [7.295, 8.382, 15.782], [1.228, 3.154, 5.43], [0.278, 4.565, 11.952], [7.602, 1.926, 7.064], [0.953, 1.858, 6.391], [10.312, 7.7, 10.399], [5.069, 4.354, 5.873], [8.669, 5.889, 9.766], [6.133, 8.647, 10.701], [7.331, 0.592, 15.333], [2.431, 1.623, 7.0], [10.278, 2.245, 7.445], [1.323, 1.775, 11.896], [9.036, 1.182, 10.742], [3.51, 1.493, 8.192], [5.62, 2.829, 5.553], [5.017, 1.381, 7.658], [7.454, 7.45, 14.469], [5.83, 1.16, 14.694], [8.871, 6.285, 5.894], [5.408, 4.815, 10.611], [2.86, 1.338, 11.566], [7.275, 6.494, 6.236], [9.243, 4.252, 12.102], [4.679, 6.757, 14.15], [2.263, 4.556, 7.49], [8.531, 4.134, 7.82], [5.797, 0.705, 10.22], [10.399, 9.663, 6.757], [6.222, 5.468, 5.481], [3.064, 0.186, 9.002], [1.468, 7.872, 12.491], [7.186, 9.444, 6.817], [9.516, 9.131, 13.926], [3.93, 10.221, 23.761], [4.161, 8.636, 18.157], [9.223, 7.943, 19.483], [9.167, 2.575, 21.76], [7.427, 7.781, 23.716], [7.432, 10.224, 23.764], [5.678, 3.822, 23.344], [5.736, 1.887, 19.482], [7.429, 1.164, 22.238], [2.019, 4.118, 19.067], [10.449, 0.575, 15.801], [3.928, 2.528, 23.711], [0.666, 10.255, 17.638], [3.933, 6.408, 22.238], [9.18, 0.044, 21.95], [3.806, 6.921, 20.108], [3.927, 4.972, 23.769], [0.289, 9.236, 19.683], [2.173, 2.568, 21.758], [0.433, 4.968, 23.773], [9.175, 7.822, 21.758], [5.682, 0.045, 21.946], [7.513, 1.288, 20.163], [9.389, 9.275, 17.644], [2.729, 5.695, 16.874], [2.218, 2.175, 19.463], [5.84, 6.159, 18.08], [9.392, 4.101, 19.0], [5.682, 9.074, 23.336], [5.676, 2.572, 21.755], [2.873, 7.768, 16.548], [7.428, 4.973, 23.773], [9.185, 2.259, 19.55], [0.404, 4.499, 16.448], [0.423, 2.526, 23.714], [9.177, 3.823, 23.348], [7.551, 9.802, 17.157], [5.681, 5.293, 21.954], [3.956, 1.372, 20.241], [7.43, 6.412, 22.243], [8.454, 1.486, 17.712], [2.258, 3.149, 15.036], [2.183, 9.07, 23.336], [0.434, 6.406, 22.241], [5.626, 7.549, 19.429], [2.362, 10.389, 18.914], [2.189, 7.817, 21.751], [7.422, 2.53, 23.716], [3.937, 7.779, 23.709], [9.181, 5.296, 21.961], [2.144, 8.356, 19.754], [3.929, 1.159, 22.236], [0.752, 5.498, 18.253], [0.457, 6.622, 20.115], [2.257, 9.721, 16.48], [0.388, 1.469, 20.142], [0.438, 7.776, 23.708], [9.299, 6.508, 18.078], [2.181, 5.29, 21.951], [9.18, 9.075, 23.341], [5.56, 0.881, 13.15], [4.676, 0.54, 15.613], [0.431, 10.217, 23.767], [7.681, 5.23, 18.346], [3.95, 0.186, 17.417], [6.358, 3.603, 18.82], [2.178, 0.042, 21.947], [0.429, 1.158, 22.241], [2.179, 3.822, 23.344], [0.937, 1.815, 17.759], [5.682, 7.821, 21.751], [4.642, 7.62, 12.759], [7.812, 2.571, 16.16], [9.561, 0.588, 13.891], [6.255, 6.261, 14.431], [3.832, 2.16, 17.986], [1.492, 7.521, 18.075], [7.246, 8.77, 18.901], [1.955, 5.118, 14.986], [7.474, 6.529, 20.096], [7.63, 4.446, 13.469], [4.759, 1.671, 11.558], [4.263, 4.459, 17.831], [7.768, 4.478, 16.516], [9.286, 2.61, 14.782], [0.61, 2.514, 15.852], [4.38, 7.789, 15.337], [0.864, 1.124, 13.304], [8.526, 1.289, 12.303], [1.365, 7.14, 15.252], [5.902, 0.413, 18.049], [6.196, 2.761, 14.95], [0.036, 7.448, 13.803]]}, "structure_after_r2SCAN": {"cell_angstrom": [10.5, 10.5, 29.0], "elements": "O O O O O O Si O O O O Si O Si O O O O O O Si Si O O O Si O O Si Si O O Si O O O Si Si O O O Si O Si O Si O O O O O Si Si Si O O Si Si O Si O Si O Si O O O Si O O O Si O O O Hf O O O Hf Hf Hf O O O Hf Hf O O O O O O O O O O O Hf O O Hf O Hf O Hf O O Hf Hf O O Hf O O Hf Hf Hf O O O O O Hf Hf Hf O O O O O O Hf O O O Hf Hf O O Hf Hf O O O Sn Sn O O O O Sn O Ca Sn Ca O O Sn O O O O O O Sn", "tags": "1000110101101101010001000110101111010011010010111001100011011011001000101211222212112122121222211111122121122121211221122221211112122112111222121111111111111111111111", "positions_angstrom": [[0.696, 5.337, 13.117], [0.661, 9.747, 8.202], [6.392, 0.08, 5.938], [7.056, 6.276, 7.827], [8.295, 10.226, 10.189], [6.542, 4.328, 9.556], [3.548, 4.322, 8.449], [1.494, 3.285, 11.907], [1.014, 5.761, 5.58], [1.244, 9.779, 10.781], [6.022, 6.125, 11.28], [2.032, 4.522, 5.878], [2.348, 8.095, 9.586], [6.712, 9.942, 9.88], [0.21, 8.219, 6.084], [8.604, 2.147, 9.509], [8.786, 9.761, 6.927], [3.996, 5.196, 9.75], [6.623, 9.384, 8.352], [3.448, 2.837, 9.097], [7.683, 5.137, 8.758], [5.973, 7.643, 11.863], [4.848, 4.446, 7.48], [6.923, 8.059, 6.002], [3.56, 4.6, 5.227], [10.229, 6.222, 9.567], [5.147, 3.597, 11.625], [0.083, 6.417, 7.991], [1.868, 9.657, 9.268], [8.781, 2.547, 7.952], [7.197, 8.026, 12.856], [3.762, 5.321, 13.981], [1.363, 8.161, 10.94], [8.889, 6.464, 14.142], [0.452, 0.403, 5.824], [0.137, 1.39, 10.805], [10.4, 6.648, 6.381], [6.131, 1.59, 6.505], [0.654, 5.11, 10.31], [7.367, 8.194, 15.612], [1.228, 3.154, 5.43], [0.329, 4.393, 11.757], [7.602, 1.926, 7.064], [0.953, 1.858, 6.391], [10.429, 7.54, 10.489], [5.069, 4.354, 5.873], [8.675, 5.884, 9.772], [6.011, 8.739, 10.713], [7.2, 0.368, 15.25], [2.431, 1.623, 7.0], [10.278, 2.245, 7.445], [1.34, 1.674, 11.898], [9.02, 1.124, 10.712], [3.51, 1.493, 8.192], [5.62, 2.829, 5.553], [5.017, 1.381, 7.658], [7.493, 7.301, 14.284], [5.664, 0.924, 14.715], [8.871, 6.285, 5.894], [5.378, 4.819, 10.573], [2.866, 1.163, 11.659], [7.275, 6.494, 6.236], [9.329, 3.975, 11.932], [4.729, 6.592, 14.084], [2.263, 4.556, 7.49], [8.531, 4.134, 7.82], [5.821, 0.777, 10.199], [10.399, 9.663, 6.757], [6.222, 5.468, 5.481], [3.064, 0.186, 9.002], [1.697, 7.726, 12.423], [7.186, 9.444, 6.817], [9.644, 9.004, 13.507], [3.844, 9.835, 23.494], [4.074, 8.361, 18.102], [9.238, 7.567, 19.27], [9.08, 2.188, 21.493], [7.34, 7.395, 23.449], [7.346, 9.838, 23.497], [5.592, 3.436, 23.077], [5.657, 1.607, 19.22], [7.343, 0.777, 21.972], [1.879, 3.797, 18.881], [10.394, 0.283, 15.644], [3.842, 2.142, 23.444], [0.569, 10.059, 17.546], [3.846, 6.022, 21.971], [9.093, -0.342, 21.683], [3.79, 6.57, 19.908], [3.841, 4.585, 23.502], [0.367, 8.789, 19.48], [2.086, 2.182, 21.492], [0.347, 4.582, 23.507], [9.088, 7.436, 21.491], [5.595, -0.341, 21.68], [7.411, 0.941, 19.916], [9.358, 8.982, 17.553], [2.732, 5.321, 16.592], [2.192, 1.902, 19.201], [5.783, 5.744, 17.794], [9.376, 3.789, 18.638], [5.596, 8.687, 23.069], [5.589, 2.185, 21.489], [2.794, 7.386, 16.426], [7.342, 4.587, 23.506], [9.049, 2.006, 19.356], [0.39, 4.162, 16.098], [0.337, 2.14, 23.447], [9.09, 3.437, 23.081], [7.534, 9.532, 17.057], [5.595, 4.906, 21.687], [3.906, 1.037, 19.991], [7.343, 6.025, 21.977], [8.543, 1.092, 17.545], [2.405, 2.928, 14.831], [2.097, 8.684, 23.07], [0.347, 6.019, 21.974], [5.589, 7.11, 19.188], [2.312, 10.167, 18.753], [2.102, 7.431, 21.485], [7.336, 2.144, 23.45], [3.85, 7.393, 23.442], [9.095, 4.91, 21.694], [2.299, 8.126, 19.528], [3.843, 0.773, 21.969], [0.66, 5.109, 18.051], [0.139, 6.09, 19.866], [2.111, 9.306, 16.443], [0.267, 1.122, 19.74], [0.352, 7.39, 23.441], [9.243, 6.248, 17.726], [2.095, 4.904, 21.684], [9.094, 8.688, 23.074], [5.564, 0.915, 13.125], [4.478, 0.107, 15.425], [0.345, 9.831, 23.5], [7.693, 4.972, 18.005], [3.858, -0.142, 17.281], [6.626, 3.104, 18.322], [2.091, -0.344, 21.681], [0.342, 0.772, 21.974], [2.093, 3.436, 23.077], [1.229, 1.517, 17.361], [5.596, 7.434, 21.485], [4.654, 7.594, 12.797], [7.693, 2.284, 16.173], [9.438, 0.41, 13.8], [6.324, 6.098, 14.261], [3.908, 1.899, 17.791], [1.635, 6.992, 18.078], [7.158, 8.392, 18.686], [1.948, 4.866, 14.739], [7.409, 6.103, 19.823], [8.161, 4.296, 13.691], [4.736, 1.683, 11.548], [4.473, 3.893, 16.756], [7.787, 4.243, 16.148], [9.15, 2.323, 14.728], [0.701, 2.184, 15.508], [4.438, 7.475, 15.396], [0.758, 1.208, 13.363], [8.465, 1.191, 12.251], [1.313, 6.887, 15.12], [5.832, 0.093, 17.861], [5.848, 2.464, 15.32], [0.134, 7.328, 13.596]]}, "run_times": ["melt and quench of 2 cells with the learned potential PET-MAD, 64 runs (166 atoms): 2,030 to 5,473 s each on 4 vCPUs (AMD EPYC, Intel Xeon).", "r²SCAN relaxation, 126 runs (166 atoms): 122 to 878 s each on 16 vCPUs (AMD EPYC, Intel Xeon).", "HSE06 single point, 4 runs (166 atoms): 543 to 712 s each on 16 vCPUs (AMD EPYC, Intel Xeon)."]}